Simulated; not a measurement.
{"formula": "ZnTiN2", "space_group": "I-42d", "property": "Seebeck coefficient against doping and temperature", "of": {"carriers": "electrons"}, "method": {"name": "Boltzmann equation at a constant relaxation time, on r²SCAN's bands with spin–orbit coupling", "program": "The DFT code and BoltzTraP2 26.3.1"}, "notes": ["BoltzTraP2 interpolated the bands from 144 k-points that symmetry leaves distinct, and misses further points near the edges by about 1 meV.", "Each mass is that of one parabolic band with as many electrons and the same conductivity or Seebeck coefficient.", "The values without an axis are for grains of all orientations side by side.", "While one sign of carrier conducts, the coefficient depends on how the relaxation time changes with energy, and not on its length. The second set of values has scattering in proportion to the density of states, which in doped crystals missed measurements by more, nearly always falling short, and sometimes had the wrong sign.", "The highest power factor is sought among the dopings of 10¹⁷ to 10²¹ per cm³ that give the coefficient the carriers' own sign, and leave the Fermi level within 0.5 eV of the gap.", "Doping only moves the Fermi level in the static crystal's bands, which is crude at 10²¹ per cm³. Phonon drag and polarons are left out, and whether the crystal can be so doped or so heated isn't calculated.", "The remaining notes are on the crystal's structure and ground state.", "The gap in r²SCAN is typically 20 to 30% too narrow, by our tests."], "caution": "Some of these results are doubtful; see the notes after them.", "values": {"net_doping_per_cm3": [1e+18, 1e+19, 1e+20, 1e+21], "seebeck_coefficient_microvolt_per_K": {"300 K": [-455, -261, -97, -23], "600 K": [-545, -348, -164, -46], "900 K": [-599, -401, -211, -69]}, "seebeck_coefficient_with_scattering_by_density_of_states_microvolt_per_K": {"300 K": [-404, -214, -66, -7], "600 K": [-495, -299, -121, -15], "900 K": [-545, -348, -161, -24]}, "seebeck_coefficient_by_axis_microvolt_per_K": {"a": {"300 K": [-455, -261, -97, -23], "600 K": [-545, -348, -164, -45], "900 K": [-598, -401, -210, -66]}, "c": {"300 K": [-454, -260, -97, -25], "600 K": [-545, -348, -164, -50], "900 K": [-599, -402, -212, -75]}}, "conductivity_over_relaxation_time_1e18_per_ohm_m_s": {"300 K": [0.037, 0.37, 3.6, 29], "600 K": [0.036, 0.36, 3.5, 28], "900 K": [0.035, 0.34, 3.4, 27]}, "conductivity_over_relaxation_time_by_axis_1e18_per_ohm_m_s": {"a": {"300 K": [0.04, 0.4, 3.8, 30], "600 K": [0.038, 0.38, 3.7, 30], "900 K": [0.037, 0.37, 3.6, 29]}, "c": {"300 K": [0.033, 0.33, 3.2, 26], "600 K": [0.032, 0.32, 3.1, 25], "900 K": [0.03, 0.3, 3.0, 25]}}, "fermi_level_above_the_conduction_band_bottom_eV": {"300 K": [-0.07, -0.01, 0.1, 0.43], "600 K": [-0.2, -0.08, 0.08, 0.42], "900 K": [-0.35, -0.17, 0.04, 0.41]}, "conductivity_mass_in_electron_masses": {"300 K": [0.75, 0.76, 0.78, 0.98], "600 K": [0.78, 0.78, 0.8, 1.0], "900 K": [0.82, 0.82, 0.84, 1.0]}, "seebeck_mass_in_electron_masses": {"300 K": [0.74, 0.74, 0.75, 0.78], "600 K": [0.75, 0.75, 0.75, 0.78], "900 K": [0.75, 0.75, 0.76, 0.78]}, "highest_power_factor_over_relaxation_time_1e10_W_per_m_K2_s": {"300 K": 3.6, "600 K": 9.7, "900 K": 17}, "doping_at_that_power_factor_per_cm3": {"300 K": 6e+19, "600 K": 2e+20, "900 K": 3e+20}, "seebeck_coefficient_at_that_power_factor_microvolt_per_K": {"300 K": -129, "600 K": -135, "900 K": -141}, "gap_of_these_bands_eV": 1.98}, "structure": {"cell": {"a": 4.576, "c": 9.133}, "sites": [["Zn", "4a", 0, 0, 0], ["Ti", "4b", 0, 0, 0.5], ["N", "8d", 0.2726, 0.25, 0.125]], "relaxed_in": "r²SCAN", "starting_structure": "a calculated one from the Alexandria database"}, "ground_state": {"method": "r²SCAN", "program": "dft", "energy_above_hull_meV_per_atom": 11, "magnetic_order": "none"}, "notes_on_the_results": {"notes": ["The bands have a gap of 1.98 eV, against a gap of 1.99 eV without spin–orbit coupling.", "Within 0.3 eV of their bottom, the conduction bands have minima at Γ (one valley).", "The remaining notes are on the crystal's structure and ground state.", "The crystal lies 11 meV per atom above another structure of this formula, one from the Materials Project in space group Pna2_1."], "on_the_method": {"known_error": "In our only tests with gaps over 1 eV in r²SCAN, on three oxides and TiCoSb, whose gaps reach 2.2 eV, it fell short of all 14 measured coefficients, typically by a third."}}, "run_times": {"this_property": ["r²SCAN+SOC single point with band energies, 2 runs (8 atoms, 5×5×5 k-mesh): 9 s (bands at 48 k-points) and 14 s (bands at 126 k-points) on 16 vCPUs (AMD EPYC).", "r²SCAN+SOC single point with band energies (8 atoms, 5×5×5 k-mesh, bands at 10 k-points): 11 s on 4 vCPUs (AMD EPYC).", "BoltzTraP2, band interpolation and Boltzmann transport (8 atoms, 14 bands, 144 irreducible k-points): 10 s on 4 vCPUs (AMD EPYC).", "BoltzTraP2, band interpolation and search for valleys (8 atoms, 14 bands, 144 irreducible k-points): 4 s on 4 vCPUs (AMD EPYC).", "Together these used 7.8 vCPU-minutes."]}}